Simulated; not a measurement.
{"formula": "Sr2MnTe3", "space_group": "Pnma", "property": "band gap and magnetic moments under pressure", "method": {"name": "r²SCAN+rVV10, from cells of slightly less and more volume with the shape and atoms relaxed, at 0 K", "program": "dft", "known_error": "In our tests of r²SCAN on nine mostly stiff crystals without moments, the gap's dE/d ln V was on average 1.0 eV from the measured one and its dE/dP 7 meV per GPa, though a soft crystal's error per GPa can be many times that, and those tests say nothing of a magnet's slopes."}, "notes": ["The slopes leave out spin–orbit coupling, which can change them.", "The remaining notes are on the crystal's structure and ground state.", "Without a U, the gap in r²SCAN+rVV10 of a compound with moments on an open d shell can be several times too narrow.", "With spin–orbit coupling a gap in r²SCAN+rVV10 is usually too narrow, so it needn't be nearer the real one than the gap without.", "r²SCAN+rVV10 can choose the wrong magnetic order, or give one to a crystal that really has none."], "caution": "The crystal's structure or ground state is in some doubt; see the notes after the results.", "values": {"gap_slope_with_pressure_meV_per_GPa": -70.4, "gap_slope_with_log_volume_eV": 2.54, "least_direct_gap_slope_with_log_volume_eV": 2.54, "log_moment_slope_with_log_volume": 0.1, "hydrostatic_bulk_modulus_GPa": 36.1}, "structure": {"cell": {"a": 9.435, "b": 4.551, "c": 18.402}, "sites": [["Sr", "4c", 0.0753, 0.25, 0.2139], ["Sr", "4c", 0.2464, 0.25, 0.9619], ["Mn", "4c", 0.128, 0.25, 0.6361], ["Te", "4c", 0.0115, 0.25, 0.4019], ["Te", "4c", 0.191, 0.25, 0.7788], ["Te", "4c", 0.3839, 0.25, 0.5719]], "relaxed_in": "r²SCAN+rVV10", "starting_structure": "a calculated one from the Alexandria database"}, "ground_state": {"method": "r²SCAN+rVV10", "program": "dft", "energy_above_hull_meV_per_atom": 41, "band_gap_eV": 1.63, "band_gap_with_spin_orbit_eV": 1.53, "magnetic_order": "antiferromagnetic"}, "notes_on_the_results": {"notes": ["With 2% less and more volume (steps of 0.02 in ln V), and the shape and atoms relaxed, in the same magnetic order, the pressure changes by +0.75 and −0.69 GPa, which is a bulk modulus of 36.1 GPa. Each 1% of volume changes a by 0.38%, b by 0.30% and c by 0.33%.", "The r²SCAN+rVV10 gap changes by −52 meV when squeezed and by +50 meV when stretched, so dE/d ln V is 2.54 eV and dE/dP is −70.4 meV per GPa.", "The gap stays direct, so the least direct gap has nearly the same slope.", "The integral of the spin density's size, which is 0.82 μB per atom, changes by −0.21% when squeezed and by +0.20% when stretched, so d ln m/d ln V is 0.10.", "The remaining notes are on the crystal's structure and ground state.", "The ground state's band edges weren't searched for again with spin–orbit coupling, so its gap with that may be too wide."]}, "run_times": {"this_property": ["r²SCAN+rVV10 relaxation in a fixed cell, 7 runs (48 atoms, 24 k-points, spin-polarised): from 90 s (1 step) to 4.3 min (4 steps) on 16 vCPUs (Intel Xeon), summing to 26 min.", "r²SCAN+rVV10 single point with band energies, 3 runs (48 atoms, 24 k-points, bands at 40 k-points, spin-polarised): 2.8 to 7.0 min each on 16 vCPUs (Intel Xeon), summing to 16 min.", "Together these used 11 vCPU-hours."]}}